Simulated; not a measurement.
{"formula": "Na3Ca4(PO4)3(TeO3)", "space_group": "P6_3", "property": "spin–orbit splittings at the band edges", "method": {"name": "r²SCAN with spin–orbit coupling", "program": "dft", "known_error": "In our tests on 11 semiconductors with no atom heavier than tellurium, r²SCAN's split-off energies were typically 5% under the measured ones (in Carrier and Wei, arXiv:cond-mat/0403409), while its gaps are usually too narrow, and its spin splittings have had only one test against measurement (Sakano et al., arXiv:1205.3005)."}, "notes": ["The bands, and so the gap, were made self-consistent with spin–orbit coupling, with no atom moved.", "Coordinates of k are in the reciprocal axes of the conventional cell.", "The remaining notes are on the crystal's structure and ground state.", "The gap in r²SCAN is typically 20 to 30% too narrow, by our tests."], "values": {"r²SCAN_gap_without_the_coupling_eV": 5.27, "r²SCAN_gap_with_the_coupling_eV": 5.26, "valence_top_at": "near k = (0.25, 0.25, 0)", "conduction_bottom_at": "near k = (0.25, 0.25, 0)", "valence_spin_splitting_meV": 3, "conduction_spin_splitting_meV": 20, "conduction_spin_splitting_coefficient_α_eV_Å": 0.13}, "structure": {"cell": {"a": 10.698, "c": 6.917}, "sites": [["Na", "6c", 0.1589, 0.3392, 0], ["Ca", "2a", 0, 0, 0.2679], ["Ca", "6c", 0.056, 0.5403, 0.7288], ["P", "6c", 0.1662, 0.8198, 0.4891], ["Te", "2b", "1/3", "2/3", 0.1727], ["O", "6c", 0.0598, 0.6634, 0.4302], ["O", "6c", 0.08, 0.9007, 0.5229], ["O", "6c", 0.0981, 0.3766, 0.3315], ["O", "6c", 0.161, 0.6157, 0.0404], ["O", "6c", 0.1903, 0.4261, 0.6788]], "relaxed_in": "r²SCAN", "starting_structure": "a calculated one from the Materials Cloud three-dimensional crystals database, as copied in the data set Massive Atomic Diversity"}, "ground_state": {"method": "r²SCAN", "program": "dft", "energy_above_hull_meV_per_atom": 0, "magnetic_order": "none"}, "notes_on_the_results": {"notes": ["Without the coupling, neither edge is a threefold level that lies clear of the other bands, so no split-off energy is given.", "Spins at the valence edge: the band's two branches lie 3.4 meV apart. The edge is a valley away from the k-points at which time reversal makes them meet, so it has no linear coefficient.", "Spins at the conduction edge: the band's two branches lie 20 meV apart. The edge lies 0.170 Å⁻¹ from M, where time reversal makes them meet, and 9.0 meV lower than the band there. Near M they part by 2αk, with a linear coefficient α of 0.13 eV Å along [2 1 0], 0.08 along [0 1 0], and next to nothing at right angles to both. The spins turn the opposite way to k as k goes round the point, in Dresselhaus's pattern. Their component along any one axis makes up at most 73% of their squared length, with each direction of k weighted by its splitting squared. The points that are equivalent to it, or nearly, have other axes, and over them all the share is 48%. Rashba's pattern makes up 7% of the spins' squared length, with the same weights."]}, "run_times": {"this_property": ["r²SCAN+SOC single point with band energies (52 atoms, 36 k-points, with a search for the band edges over many further k-points): 5.3 min on 16 vCPUs (AMD EPYC)."]}}